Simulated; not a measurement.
{"formula": "Eu2Mg3H10", "space_group": "C2/m", "property": "magnetocrystalline anisotropy and orbital moments", "method": {"name": "r²SCAN with spin–orbit coupling, in the projected form, by second variation, and then self-consistently, without the spins' canting", "program": "dft", "known_error": "On insulators of Gd and Eu in our tests, the results that passed our checks missed the measured anisotropy by up to 0.4 meV for each such atom. r²SCAN has no unique form for spins that can tilt. On 60 random magnets with small cells, in the DFT code but with older PAW data and coarser k-meshes, the spin–orbit part in its multicollinear form, which we trust less, differed from the projected form's by a median of 21%, and had the other sign for 6."}, "notes": ["A half-filled f shell has next to no orbital moment, so its own anisotropy is small. In our tests on gadolinium and on compounds of it and of europium, the results that passed our checks missed the measured anisotropy by up to 0.4 meV for each such atom in insulators, in r²SCAN, and by up to 1.8 in metals, in PBEsol. Semilocal functionals put europium's filled f levels too high, so where they come near the Fermi level the miss can be larger. In our tests on its compounds they mostly came so near that no result passed them.", "The anisotropy is for 0 K, and includes the dipolar energy. We haven't tested the orbital moments against measurements.", "An element's sites are numbered as they come in the structure.", "The remaining notes are on the crystal's structure and ground state.", "The measured crystal that matches it was made under high pressure, and may be only metastable at normal pressure.", "r²SCAN can make the volume of a compound of divalent Eu 5% too small.", "r²SCAN puts europium's filled 4f states too high, so the real gap may be much wider than r²SCAN's.", "r²SCAN can choose the wrong magnetic order, or give one to a crystal that really has none."], "caution": "Some of these results are doubtful; see the notes after them.", "structure": {"cell": {"a": 17.378, "b": 5.62, "c": 7.246, "beta": 110.93}, "sites": [["Eu", "4i", 0.1165, 0, 0.722], ["Eu", "4i", 0.2231, 0, 0.3186], ["Mg", "4g", 0, 0.2415, 0], ["Mg", "4i", 0.3245, 0, 0.9755], ["Mg", "4i", 0.4248, 0, 0.5524], ["H", "4e", 0.25, 0.25, 0], ["H", "4h", 0, 0.2642, 0.5], ["H", "4i", 0.0118, 0, 0.1919], ["H", "4i", 0.2597, 0, 0.702], ["H", "4i", 0.3638, 0, 0.2579], ["H", "4i", 0.4808, 0, 0.823], ["H", "8j", 0.1151, 0.2244, 0.0337], ["H", "8j", 0.1542, 0.2526, 0.4817]], "relaxed_in": "r²SCAN", "starting_structure": "a measured one, of the deuterated compound, from the Crystallography Open Database"}, "values": {"anisotropy_constant_MJ_per_m3": 0.31, "anisotropy_energy_meV_per_magnetic_atom": 0.16, "easy_axis": "[2 0 −1]", "direction_is_clear_of_the_known_error": false, "spin_magnetisation_T": 0.99, "orbital_moments_μB": {"spins along [2 0 −1]": {"Eu1": -0.026, "Eu2": -0.044}, "spins along [0.22 0 1]": {"Eu1": -0.028, "Eu2": -0.038}}}, "ground_state": {"method": "r²SCAN", "program": "dft", "energy_above_hull_meV_per_atom": 14, "magnetic_order": "ferromagnetic"}, "notes_on_the_results": {"notes": ["Spin–orbit coupling is added to the collinear state by second variation, and then self-consistently. In r²SCAN the spin moments within atomic spheres are Eu1 6.74, Eu2 6.69 μB. Without spin–orbit coupling, and on a rough k-mesh, the gap is about 0.8 eV. With the coupling, the narrowest in the self-consistent runs is 0.50 eV.", "The easiest direction comes out as [2 0 −1]. Spins along [0.22 0 1] cost 0.159 meV per magnetic atom more, and along b, the hardest, 0.161. The barrier between the first two is K = 0.309 MJ/m³, to within about 0.001 from the k-points and their smearing. K is less than semilocal functionals can miss by for half-filled f shells, so which direction is easier isn't settled.", "In meV per magnetic atom, the energy along [0.22 0 1] less that along [2 0 −1] is made of +0.166 from spin–orbit coupling in second variation, +0.006 from making it self-consistent and −0.013 from the dipolar fields between the atoms (without a sample's shape). Half the change in each element's spin–orbit energy is Eu +0.181, Mg +0.000, H +0.000. That splits what two elements cause together equally between them, and would add up to the first part if second order were exact.", "Orbital moments are means over a site's atoms, projected on orthogonalised (Löwdin) atomic orbitals, in second variation, and positive where parallel to the atom's spin.", "The anisotropy field 2|K|/M would be 0.79 T and the hardness 0.63, but no field, magnetic hardness or energy product is given as a value, since K's sign isn't settled.", "The dipolar part is summed over the spin density of the run without spin–orbit coupling. It leaves out each atom's field on itself, taking an atom to be all the points that lie nearest to it. With touching spheres as the atoms, it would be −0.014 meV per magnetic atom, in place of −0.013.", "In its projected form, r²SCAN sees the spin density only along the direction that is being tested, so a tilt of the spins away from that direction has no exchange field. Symmetry lets the spins cant when they lie along some of these directions. The projected form leaves out the energy of that canting, which can exceed the whole anisotropy, and reverse its sign. Second variation in the multicollinear form, which includes canting but can also give an ion a false anisotropy, above all one of spin ½, would make the whole energy along [0.22 0 1] less that along [2 0 −1] +0.168 meV per magnetic atom, in place of +0.159.", "The finest k-mesh has 384 points, with a smearing of 0.05 eV. The directions are compared by their free energies at that smearing. The PAW data and the cutoff, of 561 eV, are the defaults of the DFT code."]}, "run_times": {"this_property": ["r²SCAN single point (30 atoms, 48 k-points, spin-polarised): 2.3 min on 16 vCPUs (Intel Xeon).", "NumPy and SciPy, dipolar sum over the spin density: 13 s on 16 vCPUs (Intel Xeon).", "r²SCAN single point with force-theorem magnetic anisotropy, continued from the converged state, 2 runs (30 atoms, 48 k-points, spin-polarised): 28 s and 2.3 min (384-point k-mesh for the non-self-consistent bands) on 16 vCPUs (Intel Xeon).", "r²SCAN+SOC single point, 4 runs (30 atoms, 384 k-points, non-collinear): 1.8 to 2.8 min each on 16 vCPUs (Intel Xeon), summing to 8.6 min.", "r²SCAN single point with force-theorem magnetic anisotropy (30 atoms, 48 k-points, 384-point k-mesh for the non-self-consistent bands, spin-polarised): 96 s on 16 vCPUs (Intel Xeon).", "Together these used 4.1 vCPU-hours."]}}